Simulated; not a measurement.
{"case": "Pb in place of Ge or Si at the interface of Ge on Si(001)", "method": "The results below are calculated by density functional theory, and not measured. Each follows the name of its functional. The learned potential PET-MAD relaxed 135 starting structures. From its lowest and displacements of the best, r²SCAN in our DFT code (PAW, 500 eV, Gaussian smearing of 0.1 eV) relaxed 20 to 0.02 eV/Å on a shifted 3×3 k-mesh, and gave the listed sites' values on 7×7. The cell keeps the clean superlattice's size. HSE06, also in our DFT code, ran on the whole cell at r²SCAN's structures. Its value is its difference from r²SCAN on 3×3, added to r²SCAN's. Taking that on 2×2 instead moves the energies and shifts that are given by up to 0.01 eV. Band edges are the bulk crystal's in the same functional, placed in the cell by the potential at its atoms. For the lower density, only each region's lowest site, and any undistorted rival of a distorted one, were relaxed again by r²SCAN in a wider cell, with spin where they had it and values on 4×4. The meshes leave a change of under about 0.03 eV between the densities unresolved. A site has spin only where a moment is given. Nothing has spin–orbit coupling.", "check_against_measurements": "Eight partition energies, of B, P and As between Si or Ge and SiGe and of Be and Zn at junctions on GaAs and InP, were compared with values worked out from measured concentrations, after scaling to the measured alloy where that differed. r²SCAN had the preferred side right in all eight and missed them by 0.05 eV (root mean square), and HSE06 by 0.07 eV, against 0.12 eV for guessing no preference. Arsenic was tested only against Ge, and the values on Si are means over two ordered alloys, of which that with 25% Ge gave P no preference. No measurement tested the segregation energies to the interface itself, the shifts, the offsets, any interstitial, any other dopant or host, or any other sort of junction.", "numerical_checks": "In 13 cases at such junctions, r²SCAN single points in VASP came within 0.02 eV of our DFT code's for one segregation energy each and any shift, and a finer k-mesh moved those by up to 0.02 eV. A longer search found no lower site for that energy. In eight more, with Li, Na, Cu, Br, Tl, Pb, Sc and Cd, r²SCAN in VASP came within 0.03 eV.", "limits": "This is one ordered interface at 0 K, with one dopant atom in each cell. It has no steps, dislocations, vacancies, clusters or second phases, which can dominate a real sample, and nothing tests whether so much of the dopant would dissolve.", "interface": "Calculated figures here are r²SCAN's, unless another method is named. The cell is a coherent (001) superlattice of 27 Å of Si and 29 Å of Ge, in the diamond structure, at r²SCAN's lattice constant of Si (a = 5.444 Å). The Ge is compressed by 4.1% in the plane. In r²SCAN the clean cell has a gap of only 0.17 eV on a k-mesh through Γ, so a small shift of the bands can move charge between the layers. The atoms and the period were relaxed in r²SCAN from the ideal lattice's sites. No intermixed or stepped interface was tried, and there are no dislocations.", "definitions": "The segregation energy is that of the cell with Pb on the lowest site found at the interface, less that with it on the lowest found in one side's interior, both in place of Ge or Si. It is negative where the dopant prefers the interface, which reaches from about 3.6 Å under the boundary to 2.9 Å over it. The boundary is the height at which Si, below, meets Ge. The energies in sites count from that lowest site at the interface. Every cell is neutral and has one dopant, so in an interior too the dopants form a sheet. Its carriers can pass to the other side, 1 to 2 nm away, so that reference isn't a bulk crystal's at a set Fermi level. The shift is the rise that the dopant gives to the bands of Ge against those of Si, from the electrostatic potential at each side's deep atoms, followed along its slope to the boundary. Only one of the cell's two interfaces is doped. An offset is the edge of Ge less that of Si. Pb was also tried as an interstitial, with DFT only where the potential put that near the lowest. Sites that replace different atoms are compared at the chemical potentials that the crystals Si and Ge set.", "dopant_density_in_1e14_per_cm2": 1.69, "segregation_energy_eV": {"from the interior of Si": {"r2SCAN": -0.08, "HSE06": -0.07}, "from the interior of Ge": {"r2SCAN": -0.01, "HSE06": 0.0}}, "band_offset_shift_eV": {"r2SCAN": -0.02, "HSE06": -0.02}, "lowest_site_at_the_interface": {"relaxed_in": "r2SCAN", "place": "the second atomic layer of Ge", "sort": "in place of Ge", "height_over_the_boundary_A": 2.2, "neighbours": "4 Ge at 2.59 to 2.60 Å", "replaces_atom": 85}, "partition_energy_eV": {"inside Ge less inside Si": {"r2SCAN": -0.08, "HSE06": -0.07}}, "band_offsets_eV": {"r2SCAN": {"clean": {"valence": 0.81, "conduction": 0.32}, "doped": {"valence": 0.79, "conduction": 0.3}}, "HSE06": {"clean": {"valence": 0.87, "conduction": 0.27}, "doped": {"valence": 0.85, "conduction": 0.25}}}, "at_a_lower_density_in_r2SCAN": {"dopant_density_in_1e14_per_cm2": 0.84, "segregation_energy_eV": {"from the interior of Si": -0.05, "from the interior of Ge": -0.01}, "band_offset_shift_eV": -0.01, "neighbours_at_the_interface": "4 Ge at 2.60 Å"}, "sites": [{"relaxed_in": "r2SCAN", "place": "the interior of Si", "sort": "in place of Si", "height_over_the_boundary_A": -14.3, "neighbours": "4 Si at 2.56 to 2.57 Å", "replaces_atom": 37, "counts_as_the_interface": false, "energy_eV": {"r2SCAN": 0.08, "HSE06": 0.07}}, {"relaxed_in": "r2SCAN", "place": "the sixth atomic layer of Si", "sort": "in place of Si", "height_over_the_boundary_A": -7.5, "neighbours": "4 Si at 2.56 to 2.57 Å", "replaces_atom": 57, "counts_as_the_interface": false, "energy_eV": {"r2SCAN": 0.08}}, {"relaxed_in": "r2SCAN", "place": "the third atomic layer of Si", "sort": "in place of Si", "height_over_the_boundary_A": -3.4, "neighbours": "4 Si at 2.57 Å", "replaces_atom": 69, "counts_as_the_interface": true, "energy_eV": {"r2SCAN": 0.07}, "band_offset_shift_eV": {"r2SCAN": 0.0}}, {"relaxed_in": "r2SCAN", "place": "the first atomic layer of Si", "sort": "in place of Si", "height_over_the_boundary_A": -0.7, "neighbours": "2 Si at 2.56 Å and 2 Ge at 2.60 Å", "replaces_atom": 77, "counts_as_the_interface": true, "energy_eV": {"r2SCAN": 0.03, "HSE06": 0.02}, "band_offset_shift_eV": {"r2SCAN": -0.02, "HSE06": -0.02}}, {"relaxed_in": "r2SCAN", "place": "the first atomic layer of Ge", "sort": "in place of Ge", "height_over_the_boundary_A": 0.7, "neighbours": "2 Si at 2.56 Å and 2 Ge at 2.59 Å", "replaces_atom": 81, "counts_as_the_interface": true, "energy_eV": {"r2SCAN": 0.07}, "band_offset_shift_eV": {"r2SCAN": -0.02}}, {"relaxed_in": "r2SCAN", "place": "the second atomic layer of Ge", "sort": "in place of Ge", "height_over_the_boundary_A": 2.2, "neighbours": "4 Ge at 2.59 to 2.60 Å", "replaces_atom": 85, "counts_as_the_interface": true, "energy_eV": {"r2SCAN": 0.0, "HSE06": 0.0}, "band_offset_shift_eV": {"r2SCAN": -0.02, "HSE06": -0.02}}, {"relaxed_in": "r2SCAN", "place": "the interior of Ge", "sort": "in place of Ge", "height_over_the_boundary_A": 13.8, "neighbours": "4 Ge at 2.59 to 2.60 Å", "replaces_atom": 117, "counts_as_the_interface": false, "energy_eV": {"r2SCAN": 0.01, "HSE06": 0.0}}], "change_in_an_electrons_potential_energy": {"about": "In r²SCAN, with the dopant on that lowest site: the median over the other atoms in slices of 4 Å, against the deep atoms of Si.", "height_over_the_boundary_A": [-26, -22, -18, -14, -10, -6, -2, 2, 7, 10, 14, 18, 22, 25, 28], "eV": [-0.01, 0.0, 0.0, 0.0, 0.0, 0.0, -0.02, -0.03, -0.03, -0.02, -0.02, -0.01, -0.01, -0.01, -0.01]}, "structures": {"about": "Cartesian positions in Å, both relaxed in r²SCAN. The doped one has the lowest site at the interface, and began from PET-MAD's relaxed structure. Atoms count from 1.", "cell": [[7.6995, 0.0, 0.0], [0.0, 7.6995, 0.0], [0.0, 0.0, 56.3538]], "boundary_z": 27.24, "clean": ["Si -0.001 0.001 0.698", "Si -0.001 3.850 0.698", "Si 3.849 0.000 0.698", "Si 3.849 3.850 0.699", "Si 1.924 0.000 2.054", "Si 1.924 3.850 2.054", "Si 5.774 0.000 2.054", "Si 5.774 3.850 2.054", "Si 1.924 1.925 3.415", "Si 1.924 5.775 3.416", "Si 5.774 1.925 3.415", "Si 5.774 5.775 3.416", "Si -0.001 1.925 4.776", "Si -0.001 5.775 4.776", "Si 3.849 1.925 4.776", "Si 3.849 5.775 4.776", "Si -0.001 0.000 6.136", "Si -0.001 3.850 6.136", "Si 3.849 0.000 6.137", "Si 3.849 3.850 6.136", "Si 1.924 0.000 7.497", "Si 1.924 3.850 7.497", "Si 5.774 0.001 7.497", "Si 5.774 3.850 7.497", "Si 1.924 1.925 8.858", "Si 1.924 5.775 8.857", "Si 5.774 1.926 8.857", "Si 5.774 5.775 8.857", "Si -0.001 1.925 10.218", "Si -0.001 5.775 10.218", "Si 3.849 1.925 10.218", "Si 3.849 5.775 10.218", "Si -0.001 0.000 11.578", "Si -0.001 3.850 11.578", "Si 3.849 0.000 11.578", "Si 3.849 3.850 11.578", "Si 1.924 0.000 12.939", "Si 1.924 3.850 12.939", "Si 5.774 0.000 12.939", "Si 5.774 3.850 12.939", "Si 1.924 1.925 14.299", "Si 1.924 5.775 14.299", "Si 5.774 1.925 14.299", "Si 5.774 5.775 14.299", "Si -0.001 1.925 15.660", "Si -0.001 5.774 15.660", "Si 3.849 1.925 15.660", "Si 3.849 5.775 15.660", "Si -0.001 0.000 17.020", "Si -0.001 3.850 17.020", "Si 3.849 0.000 17.020", "Si 3.849 3.850 17.020", "Si 1.924 0.000 18.381", "Si 1.924 3.850 18.381", "Si 5.774 0.000 18.381", "Si 5.774 3.850 18.381", "Si 1.925 1.925 19.741", "Si 1.924 5.775 19.741", "Si 5.774 1.925 19.741", "Si 5.774 5.775 19.741", "Si 0.000 1.924 21.102", "Si -0.001 5.774 21.102", "Si 3.850 1.924 21.102", "Si 3.849 5.774 21.101", "Si -0.001 -0.001 22.462", "Si -0.001 3.849 22.462", "Si 3.849 -0.001 22.462", "Si 3.849 3.849 22.462", "Si 1.924 -0.001 23.822", "Si 1.924 3.849 23.823", "Si 5.773 0.000 23.822", "Si 5.774 3.849 23.823", "Si 1.924 1.924 25.184", "Si 1.925 5.774 25.184", "Si 5.774 1.924 25.184", "Si 5.774 5.774 25.184", "Si -0.001 1.924 26.540", "Si 0.000 5.774 26.540", "Si 3.849 1.924 26.540", "Si 3.849 5.774 26.540", "Ge -0.002 -0.001 27.943", "Ge -0.001 3.849 27.943", "Ge 3.848 -0.001 27.943", "Ge 3.849 3.849 27.943", "Ge 1.923 0.000 29.405", "Ge 1.924 3.849 29.405", "Ge 5.773 -0.001 29.405", "Ge 5.774 3.850 29.404", "Ge 1.925 1.925 30.861", "Ge 1.925 5.774 30.861", "Ge 5.775 1.925 30.861", "Ge 5.775 5.774 30.861", "Ge 0.000 1.925 32.319", "Ge 0.000 5.775 32.319", "Ge 3.850 1.925 32.318", "Ge 3.850 5.774 32.319", "Ge -0.001 0.000 33.777", "Ge -0.001 3.850 33.777", "Ge 3.849 0.000 33.776", "Ge 3.848 3.849 33.777", "Ge 1.924 0.001 35.235", "Ge 1.924 3.850 35.235", "Ge 5.774 0.000 35.235", "Ge 5.774 3.850 35.235", "Ge 1.925 1.925 36.694", "Ge 1.924 5.775 36.692", "Ge 5.775 1.925 36.693", "Ge 5.774 5.775 36.693", "Ge 0.000 1.924 38.151", "Ge -0.001 5.775 38.151", "Ge 3.850 1.926 38.151", "Ge 3.849 5.775 38.151", "Ge 0.000 0.000 39.610", "Ge -0.001 3.850 39.609", "Ge 3.849 0.001 39.609", "Ge 3.849 3.851 39.609", "Ge 1.925 0.001 41.067", "Ge 1.924 3.851 41.067", "Ge 5.774 0.000 41.067", "Ge 5.774 3.850 41.067", "Ge 1.924 1.926 42.525", "Ge 1.924 5.775 42.525", "Ge 5.774 1.925 42.525", "Ge 5.774 5.774 42.526", "Ge -0.001 1.926 43.983", "Ge -0.001 5.775 43.983", "Ge 3.849 1.925 43.983", "Ge 3.849 5.775 43.983", "Ge 0.000 0.001 45.441", "Ge 0.000 3.850 45.441", "Ge 3.850 0.000 45.441", "Ge 3.850 3.850 45.442", "Ge 1.925 0.000 46.899", "Ge 1.925 3.849 46.899", "Ge 5.775 0.001 46.899", "Ge 5.775 3.851 46.900", "Ge 1.924 1.925 48.357", "Ge 1.924 5.774 48.357", "Ge 5.773 1.926 48.357", "Ge 5.774 5.776 48.357", "Ge -0.001 1.925 49.815", "Ge 0.000 5.775 49.816", "Ge 3.849 1.925 49.816", "Ge 3.849 5.775 49.815", "Ge 0.000 0.001 51.274", "Ge 0.000 3.850 51.273", "Ge 3.850 0.000 51.273", "Ge 3.850 3.851 51.273", "Ge 1.925 0.001 52.732", "Ge 1.925 3.850 52.731", "Ge 5.775 0.000 52.731", "Ge 5.775 3.850 52.731", "Ge 1.924 1.926 54.187", "Ge 1.924 5.775 54.187", "Ge 5.774 1.925 54.187", "Ge 5.774 5.775 54.187", "Ge -0.001 1.925 55.649", "Ge -0.001 5.775 55.649", "Ge 3.849 1.925 55.649", "Ge 3.849 5.775 55.649"], "doped": ["Si 0.000 0.004 0.678", "Si 0.000 3.853 0.678", "Si 3.850 0.004 0.678", "Si 3.850 3.853 0.678", "Si 1.925 0.004 2.030", "Si 1.925 3.854 2.030", "Si 5.775 0.004 2.030", "Si 5.775 3.854 2.030", "Si 1.925 1.929 3.388", "Si 1.925 5.779 3.388", "Si 5.775 1.929 3.388", "Si 5.775 5.779 3.388", "Si 0.000 1.928 4.746", "Si 0.000 5.778 4.746", "Si 3.850 1.929 4.746", "Si 3.850 5.778 4.745", "Si 0.000 0.003 6.103", "Si 0.000 3.853 6.103", "Si 3.850 0.004 6.103", "Si 3.850 3.853 6.103", "Si 1.925 0.003 7.460", "Si 1.925 3.853 7.460", "Si 5.774 0.004 7.460", "Si 5.774 3.853 7.461", "Si 1.925 1.928 8.818", "Si 1.925 5.778 8.818", "Si 5.774 1.928 8.818", "Si 5.774 5.778 8.818", "Si 0.000 1.928 10.176", "Si 0.000 5.778 10.176", "Si 3.849 1.927 10.176", "Si 3.849 5.778 10.176", "Si 0.000 0.003 11.534", "Si 0.000 3.853 11.533", "Si 3.849 0.003 11.534", "Si 3.849 3.852 11.533", "Si 1.925 0.003 12.893", "Si 1.925 3.852 12.891", "Si 5.774 0.003 12.892", "Si 5.774 3.852 12.889", "Si 1.925 1.928 14.251", "Si 1.924 5.776 14.250", "Si 5.774 1.929 14.248", "Si 5.774 5.776 14.248", "Si -0.002 1.929 15.607", "Si -0.002 5.776 15.607", "Si 3.851 1.929 15.607", "Si 3.851 5.775 15.607", "Si -0.003 0.002 16.961", "Si -0.001 3.853 16.968", "Si 3.852 0.002 16.961", "Si 3.850 3.852 16.969", "Si 1.924 0.002 18.311", "Si 1.924 3.852 18.326", "Si 5.774 0.002 18.324", "Si 5.774 3.852 18.330", "Si 1.924 1.919 19.673", "Si 1.925 5.785 19.675", "Si 5.774 1.924 19.685", "Si 5.775 5.779 19.686", "Si 0.006 1.919 21.037", "Si 0.006 5.784 21.038", "Si 3.843 1.919 21.037", "Si 3.844 5.784 21.038", "Si 0.001 0.003 22.410", "Si 0.016 3.851 22.379", "Si 3.848 0.002 22.409", "Si 3.836 3.851 22.379", "Si 1.925 0.000 23.775", "Si 1.926 3.849 23.762", "Si 5.774 0.000 23.771", "Si 5.776 3.848 23.699", "Si 1.925 1.930 25.133", "Si 1.926 5.770 25.133", "Si 5.774 1.962 25.087", "Si 5.775 5.735 25.085", "Si -0.023 1.952 26.464", "Si -0.022 5.741 26.463", "Si 3.872 1.957 26.462", "Si 3.873 5.745 26.464", "Ge -0.111 -0.004 27.792", "Ge 0.000 3.846 27.921", "Ge 3.968 0.001 27.790", "Ge 3.851 3.849 27.922", "Pb 1.930 -0.014 29.397", "Ge 1.925 3.841 29.399", "Ge 5.777 -0.005 29.369", "Ge 5.776 3.844 29.387", "Ge 1.924 2.039 30.981", "Ge 1.928 5.637 30.985", "Ge 5.777 1.919 30.845", "Ge 5.773 5.770 30.843", "Ge -0.034 1.946 32.365", "Ge -0.035 5.744 32.360", "Ge 3.884 1.943 32.361", "Ge 3.887 5.737 32.366", "Ge 0.000 -0.007 33.791", "Ge -0.045 3.847 33.848", "Ge 3.851 -0.008 33.790", "Ge 3.900 3.839 33.851", "Ge 1.926 -0.009 35.251", "Ge 1.926 3.842 35.249", "Ge 5.775 -0.010 35.254", "Ge 5.778 3.839 35.343", "Ge 1.925 1.917 36.710", "Ge 1.926 5.766 36.711", "Ge 5.777 1.890 36.746", "Ge 5.775 5.789 36.745", "Ge 0.011 1.909 38.183", "Ge 0.010 5.775 38.182", "Ge 3.842 1.909 38.181", "Ge 3.842 5.775 38.183", "Ge 0.012 -0.008 39.644", "Ge 0.003 3.842 39.628", "Ge 3.840 -0.007 39.644", "Ge 3.849 3.842 39.628", "Ge 1.926 -0.006 41.106", "Ge 1.926 3.844 41.086", "Ge 5.776 -0.005 41.085", "Ge 5.776 3.845 41.082", "Ge 1.927 1.925 42.548", "Ge 1.927 5.763 42.548", "Ge 5.776 1.921 42.539", "Ge 5.776 5.769 42.538", "Ge -0.001 1.924 43.997", "Ge -0.001 5.769 43.996", "Ge 3.854 1.924 43.997", "Ge 3.854 5.770 43.997", "Ge 0.001 -0.004 45.448", "Ge -0.001 3.846 45.452", "Ge 3.852 -0.003 45.449", "Ge 3.854 3.847 45.453", "Ge 1.927 -0.001 46.902", "Ge 1.927 3.849 46.903", "Ge 5.777 -0.001 46.904", "Ge 5.777 3.849 46.908", "Ge 1.926 1.923 48.357", "Ge 1.926 5.774 48.357", "Ge 5.776 1.922 48.359", "Ge 5.776 5.774 48.359", "Ge 0.002 1.925 49.812", "Ge 0.002 5.776 49.812", "Ge 3.851 1.925 49.812", "Ge 3.851 5.776 49.812", "Ge 0.002 0.001 51.267", "Ge 0.001 3.850 51.266", "Ge 3.850 0.001 51.267", "Ge 3.851 3.850 51.266", "Ge 1.926 0.002 52.722", "Ge 1.926 3.852 52.721", "Ge 5.776 0.002 52.721", "Ge 5.776 3.852 52.720", "Ge 1.925 1.928 54.174", "Ge 1.925 5.777 54.174", "Ge 5.775 1.927 54.173", "Ge 5.775 5.777 54.173", "Ge 0.000 1.928 55.632", "Ge 0.000 5.778 55.632", "Ge 3.850 1.929 55.632", "Ge 3.850 5.778 55.632"]}, "run_times": ["r²SCAN relaxation in our DFT code, 21 runs (160 atoms): 106 to 398 s each on 16 vCPUs (AMD EPYC, Intel Xeon).", "search of the dopant's sites with the learned potential PET-MAD (160 atoms): 415 s on 16 vCPUs (Intel Xeon).", "r²SCAN single point in our DFT code, 19 runs (2 to 160 atoms): 4 to 238 s each on 16 vCPUs (AMD EPYC, Intel Xeon).", "r²SCAN single point in our DFT code, 12 runs (160 to 320 atoms): 180 to 736 s each on 32 vCPUs (AMD EPYC).", "HSE06 single point in our DFT code, 10 runs (160 atoms): 89 to 317 s each on 32 vCPUs (AMD EPYC, Intel Xeon).", "HSE06 single point in our DFT code, 2 runs (2 atoms): 7 to 8 s each on 16 vCPUs (AMD EPYC).", "r²SCAN relaxation in our DFT code, 4 runs (320 atoms): 99 to 230 s each on 32 vCPUs (AMD EPYC).", "r²SCAN band edges of a bulk crystal in our DFT code, 4 runs (2 atoms): 4 to 6 s each on 16 vCPUs (AMD EPYC).", "HSE06 band edges of a bulk crystal in our DFT code, 2 runs (2 atoms): 6 to 8 s each on 16 vCPUs (AMD EPYC)."]}